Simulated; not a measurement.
{"formula": "SrGaCmO4", "space_group": "I4mm", "property": "band gap", "method": {"name": "HSE06, without phonons or spin–orbit coupling, but for the values that name the coupling", "program": "dft", "known_error": "We have no test on such magnets, and in our tests on four magnetic dioxides of actinides HSE06 missed the measured gap by 0.3 eV on average."}, "notes": ["Whether the gap is direct is judged in the zone of the magnetic cell, which is twice as large as the crystal's primitive cell and folds its bands.", "That is with the moments along c, and is only an estimate, since a magnet's band edges may be other states in the two methods.", "The remaining notes are on the crystal's structure and ground state.", "Nearly all the compounds of Cm from which the hull is built are copies of like elements' compounds, so a missing competing phase is likelier than usual.", "r²SCAN can choose the wrong magnetic order, or give one to a crystal that really has none."], "structure": {"cell": {"a": 3.818, "c": 12.386}, "sites": [["Sr", "2a", 0, 0, 0], ["Ga", "2a", 0, 0, 0.3615], ["Cm", "2a", 0, 0, 0.716], ["O", "2a", 0, 0, 0.1919], ["O", "2a", 0, 0, 0.5269], ["O", "4b", 0, 0.5, 0.3484]], "relaxed_in": "r²SCAN", "starting_structure": "a guess, made by putting other elements into another crystal's structure, with its cell estimated from like compounds, by learned potentials and a fit to DFT's volumes"}, "values": {"band_gap_eV": 4.96, "gap_type": "indirect", "least_direct_gap_eV": 4.99, "band_gap_with_spin_orbit_eV": 4.66}, "ground_state": {"method": "r²SCAN", "program": "dft", "energy_above_hull_meV_per_atom": 27, "band_gap_eV": 3.66, "band_gap_with_spin_orbit_eV": 3.36, "magnetic_order": "antiferromagnetic"}, "notes_on_the_results": {"notes": ["The gap with spin–orbit coupling is HSE06's, less the 0.30 eV that the coupling takes from the gap in r²SCAN on this structure."]}, "run_times": {"this_property": ["HSE06 single point with band energies (14 atoms, 36 k-points, bands at 3 k-points, spin-polarised): 2.2 min on 16 vCPUs (Intel Xeon)."]}}